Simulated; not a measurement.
{"formula": "Sr2I3Cl", "space_group": "C2/m", "property": "band gap", "method": {"name": "HSE06, without phonons or spin–orbit coupling, but for the values that name the coupling", "program": "dft"}, "notes": ["The change that spin–orbit coupling makes to the gap is from HSE06 made self-consistent with it.", "Coordinates of k are in the reciprocal axes of the conventional cell."], "structure": {"cell": {"a": 18.165, "b": 4.794, "c": 12.17, "beta": 115.81}, "sites": [["Sr", "4i", 0.1072, 0, 0.4308], ["Sr", "4i", 0.3579, 0, 0.1771], ["I", "4i", 0.1556, 0, 0.0149], ["I", "4i", 0.278, 0, 0.3835], ["I", "4i", 0.4467, 0, 0.7714], ["Cl", "4i", 0.0722, 0, 0.6526]], "relaxed_in": "r²SCAN+rVV10", "starting_structure": "a calculated one from the Alexandria database"}, "values": {"band_gap_eV": 4.73, "gap_type": "indirect, but nearly direct", "valence_top_at": "Γ", "conduction_bottom_at": "zone-boundary point k = (1, 0, 0)", "least_direct_gap_eV": 4.74, "least_direct_gap_at": "Γ", "band_gap_with_spin_orbit_eV": 4.48, "least_direct_gap_with_spin_orbit_eV": 4.49}, "ground_state": {"method": "r²SCAN+rVV10", "program": "dft", "energy_above_hull_meV_per_atom": 28, "band_gap_eV": 4.07, "band_gap_with_spin_orbit_eV": 3.85, "magnetic_order": "none"}, "notes_on_the_results": {"on_the_method": {"known_error": "In our tests on ten ionic halides to which it gave 4 to 6 eV, HSE06 was 1.1 to 2.6 eV narrower than the measured band gap."}}, "run_times": {"this_property": ["HSE06 single point with band energies (12 atoms, 16 k-points, bands at 6 k-points): 41 s on 16 vCPUs (Intel Xeon).", "HSE06 single point (12 atoms, 12 k-points): 9 s on 16 vCPUs (AMD EPYC).", "HSE06+SOC single point (12 atoms, 12 k-points): 58 s on 16 vCPUs (AMD EPYC).", "Together these used 29 vCPU-minutes."]}}